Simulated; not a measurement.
{"formula": "GaRhF6", "space_group": "R-3", "property": "phonon spectrum", "method": {"name": "harmonic phonons by finite displacements in r²SCAN", "program": "The DFT code for the forces and phonopy 4.13 for the interpolation, with our own scripts for the force constants and sums", "known_error": "In our tests of r²SCAN on insulators without moments, the highest optical frequency at Γ, without any longitudinal shift, was typically 1.3% from the measured one (91 crystals) and the entropy at 298 K 1.2% (62), with nine in ten within about 6 and 4%, but one soft polar mode was 30% too low."}, "notes": ["The force constants are from frozen waves at 4 distinct wavevectors, on a superlattice that is at least 9 Å across.", "The LO–TO splitting is from Born charges and ε∞ found by perturbation theory with r²SCAN.", "The optical frequencies at Γ are without the shift of the longitudinal modes.", "On a superlattice under 10 Å across the displacements may be off by 5% or more, since it has few of the long waves on which they rest.", "The sums over the modes are given whether or not the crystal survives to each temperature, and leave out anharmonicity and thermal expansion.", "An instability between the calculated wavevectors could be missed, as could a weak one to a uniform strain.", "The Debye temperature is that of a Debye spectrum with the same mean frequency, and can lie far from the usual one, which rests on the sound waves.", "The dispersion's lines are in the reciprocal axes of the conventional cell, and run from Γ up to the wave that doubles the primitive cell. A point with * is interpolated, which is least sure for the lowest branches, and can make a real mode imaginary. At ζ = 0 the longitudinal modes have their shift for that direction. On a superlattice under 10 Å across, a low mode with * can be off by half or more, as one was in our test of HfVGe.", "Wavevectors q are in the reciprocal axes of the conventional cell.", "The remaining notes are on the crystal's structure and ground state.", "In our tests on compounds of Rh, Ir, Pd, Pt or Au with oxygen or a halogen, the gap in r²SCAN was typically 30 to 50% narrower than HSE06's, which may itself be too wide."], "values": {"has_imaginary_modes": false, "highest_frequency_cm-1": 653, "optical_frequencies_at_gamma_cm-1": [168, 168, 208, 208, 235, 239, 239, 257, 269, 287, 324, 324, 401, 406, 406, 532, 532, 536, 548, 548, 637], "highest_longitudinal_frequency_at_gamma_cm-1": 650, "frequencies_at_zone_boundary_cm-1": {"q = (0, 1/2, 1)": [90, 94, 139, 149, 155, 188, 206, 209, 212, 241, 266, 279, 281, 295, 332, 400, 411, 432, 532, 538, 552, 556, 582, 631], "q = (1/2, 0, 1/2)": [123, 128, 134, 135, 156, 176, 178, 202, 220, 246, 253, 286, 335, 344, 348, 356, 386, 390, 500, 504, 572, 580, 632, 644], "q = (0, 0, 3/2)": [128, 128, 131, 131, 169, 178, 197, 197, 240, 240, 253, 255, 349, 349, 358, 363, 363, 372, 501, 501, 582, 582, 632, 653]}, "dispersion_cm-1": {"(ζ, 0, 0)": {"ζ = 0": [0, 0, 0, 168, 168, 208, 213, 235, 239, 255, 257, 269, 287, 324, 324, 401, 406, 425, 532, 532, 536, 548, 637, 646], "ζ = 3/8*": [86, 93, 127, 156, 161, 182, 196, 205, 222, 241, 261, 280, 307, 335, 353, 363, 393, 410, 508, 514, 563, 569, 632, 643], "ζ = 3/4*": [86, 120, 140, 152, 159, 177, 195, 217, 227, 232, 251, 274, 316, 341, 354, 362, 375, 415, 502, 529, 543, 585, 623, 647], "ζ = 9/8*": [89, 97, 132, 151, 160, 189, 207, 213, 231, 239, 251, 266, 324, 332, 350, 366, 393, 394, 507, 511, 570, 574, 629, 651], "ζ = 3/2": [90, 94, 139, 149, 155, 188, 206, 209, 212, 241, 266, 279, 281, 295, 332, 400, 411, 432, 532, 538, 552, 556, 582, 631]}, "(ζ, ζ, 0)": {"ζ = 0": [0, 0, 0, 168, 168, 208, 213, 235, 239, 255, 257, 269, 287, 324, 324, 401, 406, 425, 532, 532, 536, 548, 637, 646], "ζ = 1/6*": [56, 85, 99, 161, 167, 196, 203, 212, 223, 239, 261, 277, 299, 337, 349, 375, 384, 422, 504, 532, 543, 570, 636, 644], "ζ = 1/4*": [83, 124, 133, 153, 162, 168, 186, 206, 218, 246, 270, 276, 300, 344, 353, 359, 380, 421, 500, 531, 544, 575, 628, 643], "ζ = 1/3*": [106, 125, 132, 151, 159, 169, 184, 200, 217, 253, 267, 274, 302, 324, 338, 371, 400, 422, 505, 534, 547, 570, 614, 639], "ζ = 1/2": [90, 94, 139, 149, 155, 188, 206, 209, 212, 241, 266, 279, 281, 295, 332, 400, 411, 432, 532, 538, 552, 556, 582, 631]}, "(0, 0, ζ)": {"ζ = 0": [0, 0, 0, 168, 168, 208, 208, 239, 239, 252, 269, 279, 287, 324, 324, 402, 406, 406, 532, 532, 548, 548, 637, 650], "ζ = 3/8*": [38, 38, 49, 166, 166, 208, 208, 238, 238, 246, 263, 272, 301, 326, 326, 400, 401, 401, 522, 522, 559, 559, 636, 650], "ζ = 3/4*": [73, 73, 95, 160, 160, 206, 206, 229, 236, 236, 254, 267, 322, 333, 333, 388, 388, 393, 510, 510, 571, 571, 634, 651], "ζ = 9/8*": [104, 104, 137, 149, 149, 200, 200, 205, 238, 238, 251, 260, 342, 342, 344, 373, 373, 382, 503, 503, 579, 579, 633, 652], "ζ = 3/2": [128, 128, 131, 131, 169, 178, 197, 197, 240, 240, 253, 255, 349, 349, 358, 363, 363, 372, 501, 501, 582, 582, 632, 653]}}, "density_of_states": {"bin_width_cm-1": 40, "percent_of_modes": [0, 2, 6, 9, 11, 11, 10, 5, 8, 7, 5, 0, 5, 7, 5, 5, 3]}, "mean_frequency_cm-1": 325, "mean_frequency_by_element_cm-1": {"Ga": 255, "Rh": 262, "F": 347}, "debye_temperature_of_the_mean_frequency_K": 623, "widest_gap_cm-1": 68, "branch_groups": [{"branches": 18, "range_cm-1": [0, 432], "kinetic_energy_percent": {"F": 70, "Ga": 16, "Rh": 14}}, {"branches": 6, "range_cm-1": [500, 653], "kinetic_energy_percent": {"F": 89}}], "zero_point_energy_meV_per_atom": 60.4, "vibrational_free_energy_meV_per_atom": {"50 K": 60, "100 K": 59, "200 K": 50, "298 K": 33, "600 K": -57, "1000 K": -232}, "vibrational_entropy_J_per_K_mol_atoms": {"50 K": 1.0, "100 K": 4.6, "200 K": 13.0, "298 K": 20.3, "600 K": 35.7, "1000 K": 47.9}, "isochoric_heat_capacity_J_per_K_mol_atoms": {"50 K": 2.6, "100 K": 8.3, "200 K": 16.2, "298 K": 19.9, "600 K": 23.5, "1000 K": 24.4}, "isochoric_specific_heat_at_298_K_J_per_g_K": 0.556, "mean_on_site_force_constant_N_per_m": {"Ga": 341, "Rh": 578, "F": 166}, "rms_displacement_along_one_axis_at_298_K_Å": {"Ga": 0.068, "Rh": 0.063, "F": 0.093}, "rms_displacement_along_one_axis_at_0_K_Å": {"Ga": 0.036, "Rh": 0.031, "F": 0.058}, "rms_displacement_by_axis_at_298_K_Å": {"Ga": {"c": 0.066, "perpendicular to c": 0.069}, "Rh": {"c": 0.061, "perpendicular to c": 0.063}, "F": {"c": 0.098, "perpendicular to c": 0.091}}}, "structure": {"cell": {"a": 4.899, "c": 13.388}, "sites": [["Ga", "3a", 0, 0, 0], ["Rh", "3b", 0, 0, 0.5], ["F", "18f", 0.009, 0.3591, 0.7478]], "relaxed_in": "r²SCAN", "starting_structure": "a calculated one, made by putting other elements into a structure from the Materials Project or the Crystallography Open Database and relaxing it with the learned potential PET-OMat"}, "ground_state": {"method": "r²SCAN", "program": "dft", "energy_above_hull_meV_per_atom": 25, "magnetic_order": "none"}, "notes_on_the_results": {"notes": ["The zone's boundary is listed only where a wave doubles the cell. The softest mode there has 41% of its kinetic energy on Rh, 32% on F and 27% on Ga."]}, "run_times": {"this_property": ["r²SCAN single point, 11 runs (8 atoms, 288 k-points): 15 to 27 s each on 4 vCPUs (AMD EPYC), summing to 3.5 min.", "r²SCAN single point, 32 runs (16 atoms, 144 k-points): 10 to 19 s each on 16 vCPUs (AMD EPYC), summing to 6.4 min.", "r²SCAN DFPT permittivity and Born charges with their ground state (8 atoms, 196 k-points, further k-points of its own for the field's response): 12 s on 16 vCPUs (AMD EPYC).", "phonopy, phonon spectrum and thermal properties from given force constants (8 atoms): 5 s on 4 vCPUs (AMD EPYC).", "phonopy, phonon density of states from given force constants (8 atoms): 4 s on 4 vCPUs (AMD EPYC).", "phonopy, phonon dispersion from given force constants (8 atoms): 2 s on 4 vCPUs (AMD EPYC).", "Together these used 2.0 vCPU-hours."]}}